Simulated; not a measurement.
{"formula": "Sc6ZnGa5", "space_group": "Cmmm", "property": "Bader charges", "method": {"name": "r²SCAN, with Bader's analysis of the density", "program": "our DFT code", "known_error": "In our tests on over 100 crystals, our DFT code's and VASP's mean charges of an element differed by 0.01 e in the median, and by about 0.3 e at most, in perchlorates, where our DFT code's match a calculation with all the electrons."}, "notes": ["Sites are numbered by element in the order of the structure's list, and are given only where an element's atoms differ by 0.05 e or more.", "A Bader charge is not an oxidation state: in a salt it's usually smaller, and in an alloy it also counts how the atoms share the space.", "Our own script averages the atoms' charges, and gives any maximum of the density on a bond between two like atoms of a non-metal or metalloid to those atoms.", "Electrons between the atoms, as in an electride, count as an atom's unless the density has a maximum there."], "values": {"mean_charges_e": {"Sc": 1.38, "Zn": -1.09, "Ga": -1.44}, "charges_of_unlike_sites_e": {"Ga1": -1.45, "Ga2": -1.49, "Ga3": -1.39}, "mean_basin_volumes_Å3": {"Sc": 12.2, "Zn": 22.3, "Ga": 25.4}}, "structure": {"cell": {"a": 4.72, "b": 14.178, "c": 6.65}, "sites": [["Sc", "4k", 0, 0, 0.2509], ["Sc", "8n", 0, 0.3329, 0.2485], ["Zn", "2b", 0.5, 0, 0], ["Ga", "2c", 0.5, 0, 0.5], ["Ga", "4i", 0, 0.1626, 0], ["Ga", "4j", 0, 0.1666, 0.5]], "relaxed_in": "r²SCAN", "starting_structure": "a calculated one from the Alexandria database"}, "ground_state": {"method": "r²SCAN", "program": "our DFT code", "energy_above_hull_meV_per_atom": 35, "magnetic_order": "none"}, "run_times": {"this_property": ["Our DFT code, r²SCAN single point with Bader charges (12 atoms, 384 k-points): 45 s on 4 vCPUs (AMD EPYC)."]}}